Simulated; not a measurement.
{"formula": "MoCrB2", "space_group": "Amm2", "property": "relaxed structure and formation energy", "method": {"name": "r²SCAN", "program": "dft", "known_error": "On magnetic metals in our tests, it missed measured formation enthalpies by 0.08 eV per atom and volumes by 2% on average. Its competing phases and elements may have used any of our builds. Put on one zero, their energies agreed within 0.13 meV per atom in nine of ten, but about one magnetic run in fifty ended in another state."}, "notes": ["A learned potential took the relaxation's first steps, and DFT finished it. No distortion of lower symmetry was looked for, except any that an order of spins or orbitals brings, so the crystal may be unstable against one.", "The hull is built from a list of measured and predicted phases of these elements, in the same method. Most of those were relaxed by a learned potential and then loosely by DFT, which in a few left the potential's cell as it was.", "In our tests the cohesive energies of 22 transition metals missed by 0.4 eV per atom on average, and a compound carries its elements' errors in proportion.", "The states at the Fermi level are averaged over about 0.1 eV.", "A label such as B1 counts that element's sites, in the structure's order.", "The formation energy is relative to bcc Mo, antiferromagnetic bcc Cr and α-rhombohedral B.", "Our list of phases has no other structure of this formula, so none was compared.", "The relaxed crystal is itself among the listed phases, one from the Materials Project.", "r²SCAN puts the magnetic metals Cr, Fe and Co too low in energy beside many of their compounds, so one that has been made can seem unstable, most of all where that element is among its competing phases. In our tests, the formation energies of CoSb, Co₂P, Zr₂Co, HfCo₂, FeGe, FeSi and Cr₃Si lay about 0.1 to 0.2 eV per atom above measured ones, but those of Pt's alloys with Cr or Fe (CrPt₃, FePt, FePt₃ and Fe₃Pt) lay about as far below.", "r²SCAN can give a metal moments that are too large, or that the real one lacks, and can choose the wrong order."], "caution": "Some of these results are doubtful; see the notes after them.", "structure": {"cell": {"a": 3.013, "b": 3.089, "c": 8.164}, "sites": [["Mo", "2a", 0, 0, 0], ["Cr", "2b", 0.5, 0, 0.2887], ["B", "2a", 0, 0, 0.7121], ["B", "2b", 0.5, 0, 0.5883]], "relaxed_in": "r²SCAN", "before_relaxation": {"source": "a calculated one from the Materials Project", "space_group": "Amm2", "cell": {"a": 3.01, "b": 3.062, "c": 8.232}, "sites": [["Mo", "2a", 0, 0, 0], ["Cr", "2b", 0.5, 0, 0.2893], ["B", "2a", 0, 0, 0.7136], ["B", "2b", 0.5, 0, 0.5925]]}}, "values": {"formation_energy_eV_per_atom": -0.441, "energy_above_hull_meV_per_atom": 34, "cohesive_energy_eV_per_atom": 5.82, "band_gap_eV": 0.0, "states_at_fermi_level_per_eV_per_atom": 0.68, "unenhanced_sommerfeld_coefficient_mJ_per_K2_per_mol_of_atoms": 1.6, "density_g_per_cm3": 7.41, "volume_Å3_per_atom": 9.5, "magnetic_order": "antiferromagnetic", "kind_of_order_is_decided_in_this_method": true, "net_moment_μB_per_formula_unit": 0.0, "dimensions_of_bonding": 3, "is_polar": true, "nearest_neighbours_Å": {"B–B": 1.81, "Cr–B": 2.25, "Mo–B": 2.27}, "neighbours": {"Mo": "7 B (4 at 2.27, 2 at 2.32 and 1 at 2.35 Å), 6 Cr (4 at 2.76 and 2 at 2.80 Å) and 4 Mo (2 at 3.01 and 2 at 3.09 Å)", "Cr": "7 B (6 at 2.25 and 1 at 2.45 Å), 6 Mo (4 at 2.76 and 2 at 2.80 Å) and 4 Cr (2 at 3.01 and 2 at 3.09 Å)", "B1": "2 B at 1.81 Å (112° apart), 4 Cr at 2.25 Å and 3 Mo (2 at 2.32 and 1 at 2.35 Å)", "B2": "2 B at 1.81 Å (112° apart), 3 Cr (2 at 2.25 and 1 at 2.45 Å) and 4 Mo at 2.27 Å"}, "lowest_mixture_of_other_formulas": [{"formula": "CrB", "space_group": "I4_1/amd", "share_of_atoms": 0.5, "formation_energy_eV_per_atom": -0.424, "structure_is_from": "the Materials Project"}, {"formula": "MoB", "space_group": "I4_1/amd", "share_of_atoms": 0.5, "formation_energy_eV_per_atom": -0.525, "structure_is_from": "the Materials Project"}], "energy_above_that_mixture_meV_per_atom": 34}, "notes_on_the_results": {"notes": ["In its magnetic order, a distortion shifts atoms by up to 0.01 Å, which is averaged out in the structure that is given."]}, "run_times": {"relaxation_and_ground_state": ["The learned potential PET-OMat, first guess at the structure, which DFT may not use (4 atoms): 8 s on 4 vCPUs (Intel Xeon).", "r²SCAN single point (4 atoms, 240 k-points, spin-polarised): 13 s on 4 vCPUs (Intel Xeon).", "r²SCAN relaxation, 2 runs (4 atoms): 13 s (972 k-points, 6 steps) and 86 s (5,760 k-points, 5 steps) on 4 vCPUs (Intel Xeon).", "r²SCAN single point, 19 runs (light settings): from 7 s (4 atoms, 1,280 k-points) to 29 s (8 atoms, 640 k-points, spin-polarised) on 4 vCPUs (Intel Xeon), summing to 5.6 min.", "r²SCAN single point, 15 runs: from 9 s (8 atoms, 486 k-points, spin-polarised, light settings) to 3.3 min (16 atoms, 1,536 k-points, spin-polarised) on 16 vCPUs, summing to 8.9 min.", "r²SCAN relaxation, 6 runs (spin-polarised): from 19 s (8 atoms, 420 k-points, 8 steps) to 67 s (4 atoms, 5,400 k-points, 11 steps) on 16 vCPUs (Intel Xeon), summing to 3.8 min.", "r²SCAN single point (8 atoms, 640 k-points, spin-polarised, light settings): 34 s on 4 vCPUs (Intel Xeon).", "r²SCAN single point with band energies (16 atoms, 1,536 k-points, bands at 454 k-points, spin-polarised): 4.2 min on 16 vCPUs (Intel Xeon).", "Together these used 5.0 vCPU-hours."]}}